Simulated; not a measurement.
{"formula": "Ba2Ge2Si", "space_group": "C2/m", "property": "plasma frequency and Fermi velocity", "method": {"name": "r²SCAN", "program": "The DFT code and BoltzTraP2 26.3.1", "known_error": "In our tests on 28 metals, its plasma frequencies missed the measured ones by 13% in the median and were mostly too high, most of all in the magnets Fe and FeSn, at 1.7 and 2.6 times the measured."}, "notes": ["BoltzTraP2 interpolated the bands from 1412 irreducible k-points. The sums over the Fermi surface are at 300 K, without spin–orbit coupling. The plasma frequency is Drude's, unscreened. All electrons are taken to have one mean free path λ, which isn't calculated. Correlations that make electrons heavier are left out."], "structure": {"cell": {"a": 12.228, "b": 4.567, "c": 11.311, "beta": 108.28}, "sites": [["Ba", "4i", 0.0916, 0, 0.4072], ["Ba", "4i", 0.2969, 0, 0.8587], ["Ge", "4i", 0.0324, 0, 0.9039], ["Ge", "4i", 0.3681, 0, 0.3547], ["Si", "4i", 0.4286, 0, 0.1769]], "relaxed_in": "r²SCAN", "starting_structure": "a calculated one from the Alexandria database"}, "values": {"plasma_frequency_eV": 2.58, "rms_fermi_velocity_1e5_m_per_s": 4.87, "resistivity_times_mean_free_path_1e-16_ohm_m2": 40.2, "lowest_plasma_frequency_eV": 1.32, "highest_plasma_frequency_eV": 3.61, "resistivity_times_mean_free_path_along_best_axis_1e-16_ohm_m2": 23.8, "resistivity_times_mean_free_path_along_worst_axis_1e-16_ohm_m2": 120}, "ground_state": {"method": "r²SCAN", "program": "dft", "energy_above_hull_meV_per_atom": 66, "magnetic_order": "none"}, "notes_on_the_results": {"notes": ["The plasma frequency is 3.61 eV along b, 2.28 at 10° from the normal to the ab plane and 1.32 at 10° from a, with a root mean square of 2.58. On their own k-mesh, these sums have 0.32 states per eV and atom at the Fermi level.", "The resistivity times λ is 23.8 × 10⁻¹⁶ Ω m² along b, 41.1 at 12° from the normal to the ab plane and 120 at 12° from a, with a harmonic mean of 40.2."]}, "run_times": {"this_property": ["r²SCAN single point with band energies, 7 runs (10 atoms, 180 k-points): from 10 s (bands at 72 k-points) to 54 s (bands at 1,412 k-points) on 16 vCPUs (AMD EPYC), summing to 2.8 min.", "BoltzTraP2, band interpolation and Boltzmann transport, 4 runs (10 atoms): from 2 s (4 bands, 184 irreducible k-points) to 9 s (5 bands, 1,412 irreducible k-points) on 4 vCPUs (AMD EPYC), summing to 17 s.", "Together these used 46 vCPU-minutes."]}}